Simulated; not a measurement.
{"formula": "Sr5(PO4)3F", "space_group": "P6_3/m", "property": "elastic stiffness", "method": {"name": "r²SCAN, from the stresses under strains of about 1% with the atoms relaxed, at 0 K", "program": "dft", "known_error": "In our tests of r²SCAN on semiconductors and insulators without moments, the bulk modulus was typically 6% from the measured one (167 crystals), and the shear modulus 4%, mostly too high (57)."}, "notes": ["The constants are the independent ones, in Voigt's notation, with x along a and y in the plane of a and b.", "The first three moduli are a polycrystal's, as Hill's means of Reuss's and Voigt's bounds, and they give the sound speeds and the Debye temperature. The hydrostatic bulk modulus is a single crystal's, in the limit of zero pressure. The minimum conductivity is Cahill's estimate of what vibrations alone would carry in the same solid fully disordered, at high temperature, and isn't the crystal's.", "An elastically stable crystal can still have unstable vibrations.", "The remaining notes are on the crystal's structure and ground state.", "The gap in r²SCAN is typically 20 to 30% too narrow, by our tests."], "structure": {"cell": {"a": 9.725, "c": 7.299}, "sites": [["Sr", "4f", "1/3", "2/3", -0.0003], ["Sr", "6h", 0.0143, 0.2545, 0.25], ["P", "6h", 0.4001, 0.3679, 0.25], ["O", "6h", 0.1494, 0.6688, 0.25], ["O", "6h", 0.5362, 0.1197, 0.25], ["O", "12i", 0.0845, 0.3448, 0.5789], ["F", "2a", 0, 0, 0.25]], "relaxed_in": "r²SCAN", "starting_structure": "a measured one from the Crystallography Open Database"}, "values": {"bulk_modulus_GPa": 83.5, "shear_modulus_GPa": 42.8, "young_modulus_GPa": 110, "poisson_ratio": 0.28, "elastically_stable": true, "elastic_constants_GPa": {"C11": 138, "C12": 53.6, "C13": 52.2, "C33": 161, "C44": 40.1}, "density_g_per_cm3": 4.12, "hydrostatic_bulk_modulus_GPa": 83.3, "bulk_modulus_bounds_GPa": [83.3, 83.6], "shear_modulus_bounds_GPa": [42.6, 43.0], "universal_anisotropy_index": 0.05, "bulk_over_shear_modulus": 1.95, "young_moduli_along_x_y_z_GPa": [110, 110, 133], "linear_compressibilities_along_x_y_z_per_TPa": [4.29, 4.29, 3.42], "longitudinal_sound_speed_km_per_s": 5.84, "transverse_sound_speed_km_per_s": 3.22, "mean_sound_speed_km_per_s": 3.59, "debye_temperature_K": 441, "minimum_lattice_thermal_conductivity_W_per_m_K": 1.2}, "measured": ["Measured: density 4.09 g/cm³ (hexagonal, directly measured).", "Measured: density 4.132 g/cm³ (hexagonal, calculated from X-ray cell).", "Measured: density 4.19 g/cm³ (apatite, synthetic)."], "ground_state": {"method": "r²SCAN", "program": "dft", "energy_above_hull_meV_per_atom": 0, "magnetic_order": "none"}, "run_times": {"this_property": ["r²SCAN relaxation in a fixed cell for the elastic constants, 5 runs (42 atoms, 36 k-points): from 13 s (1 step) to 48 s (5 steps) on 16 vCPUs (AMD EPYC), summing to 2.7 min."]}}